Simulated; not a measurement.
{"property": "capture of carriers at a defect's level", "host": "β-Ga₂O₃", "formula": "Ga2O3", "space_group": "C2/m", "defect": "In on a site of Ga next to N on a site of O", "symbol": "In_Ga–N_O", "level": "(0/-1)", "lies_on": "site 2 of Ga's 2 kinds (6 O at a mean 2.00 Å in the crystal) and site 3 of O's 3 kinds (3 Ga at a mean 1.87 Å in the crystal)", "method": "Every value is calculated by DFT, and not measured, in our plane-wave PAW DFT code. Each is under its method's name: the screened hybrid HSE06; DD-r²SCAN, which is r²SCAN with a share of 1/ε∞ = 0.265 of unscreened exact exchange; the middle-range hybrid HISS; or plain r²SCAN, whose gap is too narrow. The cell has 170 sites, on r²SCAN's lattice, with one mean-value k-point and smooth cutoffs centred on 510 eV (HSE06 and HISS) and 540 eV (DD-r²SCAN and r²SCAN). Each charge's start came from a search of many sites, shapes and spins in r²SCAN and HSE06, on an earlier build. HSE06 relaxed those starts. To find two states that a downhill path joins, one charge's structure is then given the other charge and relaxed. Each method relaxed both states at those spins, and followed each along the line through the minima, with closed shells kept unpolarised. Lower electronic states were searched for at both minima's structures, and not at the other points. The points take a looser SCF tolerance than the default, which moved a test's energy by under 0.2 meV. Where the carrier leaves its orbital on the defect, the difference of the two curves is extended as a straight line. Levels have Kumagai and Oba's correction (Phys. Rev. B 89, 195205), and count from that method's own band edges. The ions beyond the cell are added, as a second vibration that a point charge displaces, to the relaxation energies, Huang–Rhys factors, light, barriers and cross-sections. Cross-sections follow Alkauskas, Yan and Van de Walle (Phys. Rev. B 90, 075202), on each method's anharmonic curves. All take HSE06's electron–phonon coupling with the bands within 26 meV of the edge, uncorrected for the cell's charge, and a point charge's Sommerfeld factor at HSE06's harmonic mean mass. That analysis is by our own code. There is no spin–orbit coupling, dispersion term, vibrational entropy or narrowing of the gap by vibrations.", "lab_check": {"result": "This kind missed most of the marks that were set before it was compared with measurements. Only its levels passed. The figures are HSE06's, mostly for Si, Ge and GaN, and no gate oxide or silicon nitride was checked.", "levels": "Passed in HSE06 and DD-r²SCAN, and missed in the other two. 55 of 57 were found, and missed by 0.13 eV on average (10% of the gap), and by up to 0.67. DD-r²SCAN's missed by 0.13, HISS's by 0.18 and r²SCAN's by 0.28. Differences within a host missed by 0.14 eV, which is 90% of their mean size, though those over 0.2 eV had the right sign in 93% of pairs. The only three in oxides (Ga₂O₃ and ZnO) were all about 0.4 eV too shallow (34 to 71% of their depth). HSE06's gaps of GaN and AlN are 8% too narrow, and the other hybrids' 5 to 16% too wide. Oxides' gaps may be further off.", "relaxation_energies": "Missed. 20 were too large by 0.17 eV on average (53% of the measured mean), as an offset and not a factor, and the other hybrids' were larger still. In GaN about 0.07 eV of that comes from how the measured ones are defined. Changes within a host were good to 28%, and those over 0.1 eV had the right sign in 96% of pairs. Ten phonon energies were 37% too low, largely as they leave out the ions beyond the cell.", "light": "Missed. All 16 energies were too low, by 0.45 eV on average (17%; DD-r²SCAN's missed by 12% and HISS's by 11%) and by up to 1.3 in ZnO, though changes over 0.2 eV within a host all had the right sign. Ten widths in GaN were within 11% on average, but their order was unreliable.", "cross_sections": "Missed badly. 30 of 44 got a value. The 16 that release under three times their relaxation energy were off by a median factor of 10, and by up to 10⁵. The other 14 were off by a median factor of about 6,000, and by up to 10¹⁰ or more, nearly all too low, as were all 7 at attractive centres.", "barriers": "Missed. The cross-sections' own had a value for only 11, which missed by 0.02 eV on average, or as much as their size. Of the 16 classical barriers on the curves, 8 were under 0.1 eV, and the rest were 0.12 to 2.3 eV. So a high barrier or a small cross-section here doesn't show that the real capture is slow."}, "known_error": "A random sample, of 69 levels of 25 defects, was repeated in HSE06 in a cell about twice as large, at one k-point. In gaps over 2 eV the levels moved by 0.3% of the gap on average, the relaxation energies by 1.5% of their mean and the barriers by 5% of theirs. In narrower gaps those were 1.3%, 7% and 27%, the last mostly in a few cases. Cross-sections typically moved under twofold, but at worst by over 10⁵ (in Ge). By the later, fuller set of those repeats, about one in nine distances between the minima, and one in seven Huang–Rhys factors, moved by 10% or more. Searching 26 crossings in all coordinates changed their barriers by about 20% of their mean, and lowered 5 by over 0.1 eV. In a small cell, VASP's HSE06 repeated 172 sums of the two relaxation energies to 0.3% of their mean in the wider gaps, and to 0.5% in the narrower. In one more it ended in another electronic state, and was 55% higher. A barrier that rests on an extended curve is rough. Searching 61 defects again, with three times the random moves, found a lower state at 7 of their 183 stable charges (4%).", "definitions": "Q is the mass-weighted distance along the straight line from the higher charge's minimum (x = 0) to the lower's (x = 1). A charge's relaxation energy is its energy at the other's structure above its own minimum. Its phonon energy is from the cell's curvature along Q about that minimum, and its Huang–Rhys factor counts the phonons in its relaxation. A barrier on the curves is the least classical energy at which the two states meet, with the carrier at its band's edge. Tunnelling or a crossing off the line can make a real activation energy far lower, and a repulsive centre's field adds to it. Marcus's is (released − λ)²/4λ, for the mean relaxation energy λ, where the two are within twofold. A capture is inverted if it releases more than the final charge's relaxation energy. Light's energies are vertical ones, between the level and that band's edge. They're given where they lie in the gap and both charges keep the carrier on the defect, and don't show that it glows. A width is at half height, for a Gaussian. It takes one vibration along the line for all those in the cell, and so is narrower than they would give wherever soft and stiff ones both take part. A cross-section is for direct capture by many phonons alone, into one final structure, and is the coefficient over √(3kT/m), with the density-of-states mass. It leaves out capture through excited or hydrogen-like states, other vibrations, Auger capture and light, so a real one can be far larger. The carrier is taken to be in its band, though many oxides trap holes by themselves. A host's atom between the sites, with an empty site beside it, has sometimes just swung aside by about 1 Å, with its bonds whole. A small v is a vacancy.", "notes_with_values_in_HSE06_unless_they_name_another_method": ["In this host HSE06 traps a hole with no defect, about 0.24 eV from its band's edge. So a defect binds one only by as much as its level is deeper than that.", "Some of these results are doubtful; see the notes after them."], "band_gap_eV": {"HSE06": 4.21, "DD-r²SCAN": 5.54, "HISS": 5.39, "r²SCAN": 3.02}, "level_above_valence_band_eV": {"HSE06": 2.99, "DD-r²SCAN": 3.87, "HISS": 3.74, "r²SCAN": 2.19}, "distance_between_the_minima_u½Å": {"HSE06": 1.98, "DD-r²SCAN": 1.97, "HISS": 1.97, "r²SCAN": 1.93}, "longest_move_of_an_atom_Å": {"HSE06": 0.2, "DD-r²SCAN": 0.19, "HISS": 0.18, "r²SCAN": 0.21}, "part_of_each_relaxation_energy_from_ions_beyond_the_cell_eV": 0.3, "states": [{"charge": 0, "net_spin_μB": 1, "structure_in_HSE06": "One N lies on a 3-fold site of O, with 2 Ga at 1.86 Å and 1 In at 2.09 Å. One In lies on a 6-fold site of Ga, with 1 N at 2.09 Å and 5 O at 2.10 to 2.22 Å. Those two atoms are 2.09 Å apart.", "relaxation_energy_eV": {"HSE06": 1.05, "DD-r²SCAN": 1.1, "HISS": 1.12, "r²SCAN": 0.98}, "phonon_energy_meV": {"HSE06": 40, "DD-r²SCAN": 41, "HISS": 42, "r²SCAN": 39}, "Huang_Rhys_factor": {"HSE06": 23.0, "DD-r²SCAN": 23.0, "HISS": 23.0, "r²SCAN": 21.0}}, {"charge": -1, "net_spin_μB": 0, "structure_in_HSE06": "One N lies on a 3-fold site of O, with 2 Ga at 1.79 Å and 1 In at 2.00 Å. One In lies on a 6-fold site of Ga, with 1 N at 2.00 Å and 5 O at 2.14 to 2.26 Å. Those two atoms are 2.00 Å apart.", "relaxation_energy_eV": {"HSE06": 1.08, "DD-r²SCAN": 1.12, "HISS": 1.15, "r²SCAN": 0.99}, "phonon_energy_meV": {"HSE06": 42, "DD-r²SCAN": 43, "HISS": 44, "r²SCAN": 41}, "Huang_Rhys_factor": {"HSE06": 22.0, "DD-r²SCAN": 23.0, "HISS": 23.0, "r²SCAN": 21.0}}], "electron_capture": {"reaction": "In_Ga–N_O(0) + e⁻ → In_Ga–N_O(-1)", "centre": "neutral", "energy_released_eV": {"HSE06": 1.22, "DD-r²SCAN": 1.67, "HISS": 1.65, "r²SCAN": 0.83}, "barrier_on_the_curves_eV": {"HSE06": 0.0, "DD-r²SCAN": 0.07, "HISS": 0.05, "r²SCAN": 0.01}, "Marcus's_barrier_eV": {"HSE06": 0.01, "DD-r²SCAN": 0.07, "HISS": 0.06, "r²SCAN": 0.01}, "emitted_light_eV": {"HSE06": 0.14, "DD-r²SCAN": 0.55, "HISS": 0.5}, "absorbed_light_that_frees_the_carrier_eV": {"HSE06": 2.27, "DD-r²SCAN": 2.77, "HISS": 2.77, "r²SCAN": 1.81}, "doubts_on_the_cross_section": "The coupling along the line is very weak, as it is where symmetry forbids it, so other vibrations, or a band just past the edge, may carry the capture.", "direct_multiphonon_cross_section_at_300_K_cm²": {"HSE06": 5.6e-17, "DD-r²SCAN": 1.3e-17, "HISS": 1.7e-17, "r²SCAN": 4.5e-17}, "its_range_among_the_hybrids_in_decades": 0.6, "in_HSE06": {"coupling_eV_per_u½Å": 0.0037, "coupling_taken_at": "In_Ga–N_O(-1)", "Sommerfeld_factor_at_300_K": 1.0, "coefficient_at_300_K_cm³_per_s": 1.3e-09, "cross_section_cm²": {"150 K": 8.3e-17, "450 K": 4.2e-17}, "its_activation_energy_near_300_K_eV": -0.02}}, "hole_capture": {"reaction": "In_Ga–N_O(-1) + h⁺ → In_Ga–N_O(0)", "centre": "attractive", "energy_released_eV": {"HSE06": 2.99, "DD-r²SCAN": 3.87, "HISS": 3.74, "r²SCAN": 2.19}, "barrier_rests_on_an_extended_curve_in": "r²SCAN", "Marcus's_barrier_eV": {"HSE06": 0.87, "DD-r²SCAN": 1.71, "HISS": 1.49, "r²SCAN": 0.37}, "emitted_light_eV": {"HSE06": 1.94, "DD-r²SCAN": 2.77, "HISS": 2.62, "r²SCAN": 1.21}, "its_width_at_0_K_eV": {"HSE06": 0.54, "DD-r²SCAN": 0.56, "HISS": 0.57, "r²SCAN": 0.52}, "absorbed_light_that_frees_the_carrier_eV": {"HSE06": 4.06, "DD-r²SCAN": 4.99, "HISS": 4.89}, "doubts_on_the_cross_section": "An attractive centre often captures much faster through its hydrogen-like states.", "direct_multiphonon_cross_section_at_300_K_cm²": {"HSE06": 2.2e-22, "DD-r²SCAN": "under 1e-24", "HISS": "under 1e-24", "r²SCAN": 7.6e-18}, "in_HSE06": {"coupling_eV_per_u½Å": 0.01, "coupling_taken_at": "In_Ga–N_O(0)", "Sommerfeld_factor_at_300_K": 28.0, "coefficient_at_300_K_cm³_per_s": 1.3e-15, "cross_section_cm²": {"150 K": 4e-23, "450 K": 2.4e-21}, "its_activation_energy_near_300_K_eV": 0.12}}, "agreement_between_methods": {"the_level_lies": {"in the gap's upper half": "HSE06, DD-r²SCAN, HISS and r²SCAN"}, "the_lower_barrier_on_the_curves_is": {"the electron's": "HSE06, DD-r²SCAN, HISS and r²SCAN"}, "the_electron's_capture_is": {"inverted": "HSE06, DD-r²SCAN and HISS", "not inverted": "r²SCAN"}, "the_hole's_capture_is": {"inverted": "HSE06, DD-r²SCAN, HISS and r²SCAN"}, "range_of_λ_among_the_hybrids_as_percent_of_its_mean": 7}, "atoms_in_HSE06": {"orbital_that_takes_the_carrier": "By Löwdin's projections at x = 0.5 and one k-point, which can make like atoms differ, it has 77% on N1 (mostly p), and 1% on the half of the atoms that is furthest from the defect.", "bonds_and_near_distances_that_change_most_Å_from_0_to_-1": ["N1–In1 2.094 → 1.998", "Ga2–N1 1.864 → 1.788", "Ga1–N1 1.864 → 1.788", "Ga3–O10 2.074 → 2.119", "Ga1–O9 1.862 → 1.906", "Ga2–O8 1.862 → 1.905"], "columns": "atom | place at x = 0, in Å from the defect's middle | move to x = 1, in Å | moments at x = 0 and 1, in μB | Bader charges likewise", "nearest_atoms": ["Ga1 | -1.98 1.58 -0.44 | 0.07 -0.07 0.02 | 0.03 0.00 | 1.92 1.89", "Ga2 | -1.98 -1.58 -0.44 | 0.07 0.07 0.02 | 0.03 0.00 | 1.92 1.89", "O3 | 3.02 0.00 0.94 | -0.04 0.00 0.00 | 0.00 0.00 | -1.34 -1.34", "O4 | 0.88 1.63 1.66 | 0.01 0.03 0.02 | 0.00 0.00 | -1.34 -1.35", "O5 | 0.88 -1.63 1.66 | 0.01 -0.03 0.02 | 0.00 0.00 | -1.34 -1.35", "O6 | -1.44 0.00 2.50 | -0.04 0.00 0.20 | 0.05 0.00 | -1.33 -1.34", "O7 | -0.10 0.00 -2.91 | 0.03 0.00 -0.10 | 0.03 0.00 | -1.34 -1.34", "O8 | -3.27 -1.55 0.90 | -0.01 -0.01 0.00 | 0.01 0.00 | -1.34 -1.35", "O9 | -3.27 1.55 0.90 | 0.00 0.01 0.00 | 0.01 0.00 | -1.34 -1.35", "O10 | -1.84 1.51 -4.76 | 0.00 0.01 -0.01 | 0.00 0.00 | -1.35 -1.35"]}, "curves_in_HSE06": {"columns": "x | Q in u½Å | the cell's energy in eV above its own minimum, of In_Ga–N_O(0) | of In_Ga–N_O(-1). Brackets mark a point that the curve leaves out, as one charge's electrons are changing their state there or before it, and a dash one that wasn't obtained.", "points": ["-1.88 | -3.72 | 2.596 | (5.267)", "-1.38 | -2.72 | 1.398 | (3.859)", "-0.90 | -1.78 | 0.598 | 2.623", "-0.43 | -0.86 | 0.139 | 1.560", "0.00 | 0.00 | 0.000 | 0.780", "0.25 | 0.49 | 0.047 | 0.444", "0.50 | 0.99 | 0.187 | 0.199", "0.75 | 1.48 | 0.422 | 0.050", "1.00 | 1.98 | 0.752 | 0.000", "1.42 | 2.80 | 1.518 | 0.144", "1.85 | 3.65 | 2.588 | 0.607", "2.28 | 4.51 | 3.926 | 1.408", "2.73 | 5.39 | (5.335) | 2.610"]}, "host_crystal": {"primitive_cell_Å": ["0.0000 3.0398 0.0000", "-1.3888 0.0000 5.6410", "6.1283 -1.5199 0.0022"], "supercell_matrix": [[-2, -2, -1], [-4, 1, 0], [1, -1, -2]], "nearest_image_Å": 12.6, "means_over_directions_in_r²SCAN": {"optical_permittivity": 3.78, "static_permittivity": 11.0, "mean_longitudinal_optical_phonon_meV": 80}, "masses_of_one_band_and_valley_in_HSE06": {"electron": {"density_of_states": 0.27, "harmonic_mean": 0.27}, "hole": {"density_of_states": 3.7, "harmonic_mean": 3.6}}}, "notes_on_the_results": {"notes_with_values_in_HSE06_unless_they_name_another_method": ["This In_Ga–N_O(-1) lies 0.59 eV above the lowest that was found at that charge, which lies on site 2 of Ga's 2 kinds (6 O at a mean 2.00 Å in the crystal) and site 2 of O's 3 kinds (4 Ga at a mean 2.01 Å in the crystal). The level between the two charges' lowest states, which needs a change of site, is at 2.40 eV from the valence band's edge.", "In the search for starts this pair at 0 and -1 lay above its separated parts at every Fermi level, so there it isn't bound, and would last only while they can't move."]}, "run_times": ["HSE06 relaxation and search for lower electronic states in our DFT code, 4 runs (170 atoms): 24 to 42 s each on one H100.", "HSE06 in our DFT code: both charges' relaxations, the points of both curves, and the searches for lower electronic states (170 atoms): 195 s on one H100.", "HSE06 relaxation of the perfect supercell, and band edges in the primitive cell, in our DFT code (170 atoms): 19 s on one H200.", "HSE06 electron–phonon couplings with the band edges in our DFT code (170 atoms): 181 s on one H100.", "DD-r²SCAN in our DFT code: both charges' relaxations, the points of both curves, and the searches for lower electronic states (170 atoms): 243 s on one H100.", "DD-r²SCAN relaxation of the perfect supercell, and band edges in the primitive cell, in our DFT code (170 atoms): 17 s on one H200.", "HISS in our DFT code: both charges' relaxations, the points of both curves, and the searches for lower electronic states (170 atoms): 244 s on one H100.", "HISS relaxation of the perfect supercell, and band edges in the primitive cell, in our DFT code (170 atoms): 51 s on one H200.", "r²SCAN in our DFT code: both charges' relaxations, the points of both curves, and the searches for lower electronic states (170 atoms): 1,015 s on 32 vCPUs (Intel Xeon 6975P-C).", "r²SCAN relaxation of the perfect supercell, and band edges in the primitive cell, in our DFT code (170 atoms): 20 s on 32 vCPUs (AMD EPYC)."]}